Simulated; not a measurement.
{"film": "amorphous In–Zn oxide (In:Zn = 1:3)", "defect": "an oxygen vacancy", "method": "Plane-wave PAW DFT in VASP 6.6.1, with the potentials In_d, Ga_d_GW, Zn, O and H, at 450 eV, in a periodic amorphous cell of about 72 metal atoms, made self-consistent at the one k-point (¼, ¼, ¼). Each run begins with a rough one in PBEsol, which in a charged cell gives a BRMIX warning, as it starts from neutral atoms. Every run is a single point at a structure that r²SCAN relaxed in our DFT code, in a cell that a learned potential had quenched. A defect's structure is a minimum from a search about one site. It needn't be the lowest there, nor its charge the stable one. The cell has one defect for about 100 O, and a uniform background cancels any charge. Its O are matched to the perfect film's by the least movement, which also names any vacant site, and a distance from the defect is from the nearest of that site and its H. The O K edge is the absorption of X-rays by one O's 1s electron, in the dipole approximation, as the mean of three polarisations. The cell is made self-consistent, without spin, with a whole 1s electron or half of one taken from that O and from the cell, in the meta-GGA r²SCAN or LAK. With that density held, the empty levels are found at four special k-points. A line's energy is its level, plus the cost in total energy of the whole hole in the same functional, plus one constant for each method, which puts crystalline ZnO's highest peak at 537.6 eV, the median of seven published spectra, which span 1.1 eV. Lines are Gaussians, 1 eV wide at half height, and there are no vibrations or excitations of a second electron. Everything is for 528 to 548 eV. The edge is where the cross-section first reaches 0.25 Mb, the mean energy is weighted by it, and a peak is a maximum that stands out by 3% of the highest. An initial-state shift is the depth of r²SCAN's 1s level with no hole, less the mean in the perfect cell. For that, the levels of the half of the atoms that lie furthest from the defect are aligned with the perfect cell's. The O is the hydroxyl's, or at a vacancy the one within 4 Å whose level the vacancy changes most, up or down. It's compared with the O at the same site of the perfect film. A film's spectrum would be the mean over all its O. In, Ga and Zn count as bonded to O within 2.65, 2.35 and 2.5 Å, and to H within 2.45, 2.2 and 2.25, and H to O within 1.3.", "film's_making": "The film is modelled by 7 cubic, periodic and stoichiometric cells of 153 atoms, with no surface and no hydrogen of their own. A learned potential cooled each from a melt, at 30 K/ps from 1,900 to 700 K, at no pressure. Most compositions were cooled more slowly, but those like this one then tend to crystallise. 3 more of this film's cells were dropped for beginning to crystallise. r²SCAN relaxed the cells to zero pressure, though a cube keeps a shear stress of about 1 GPa, and aged them: it put a vacancy (neutral, and +2) or a proton at each O, or a hydride beside each metal atom, relaxed, undid that and relaxed again, and kept any form that was over 0.04 eV lower with no O–O or metal–metal bond. A wider search can still find lower ones. A sputtered or ALD film isn't made so, and its structure may differ.", "known_errors": "At three sites in r²SCAN with a whole hole, a 3×3×3 mesh in place of the four k-points changed the cross-section by 1% on average, and moved the edge and peaks by at most 0.1 eV, though a faint peak can come or go. No larger cell was tried, and no second code has repeated a spectrum.", "lab_check": "Six measured peaks of crystalline β-Ga₂O₃, In₂O₃ and Mg(OH)₂ were compared with our nearest ones. On the scale that we had fixed beforehand, from the highest peaks of ZnO and MgO, r²SCAN's with a whole hole were 1.0 eV off on average, or 30% of the peaks' spacing, which misses our bar of 15%. That matched different peaks of MgO, so after seeing the spectra we set the scale here on ZnO alone. On it the miss is 0.5 eV (15%) with a whole hole in either functional, which is no fresh test. Half a hole does as well on the oxides, but gives no separate first peak in the hydroxide. The heights weren't checked, and we found no measured spectrum of a film like these or of a defect.", "series": "O K edges: oxygen vacancies in amorphous In–Zn oxide (In:Zn = 1:3)", "cell": {"name": "cell 1, site 89", "atoms_with_no_defect": "In18 Zn54 O81", "side_Å": 12.35, "film's_density_g/cm³": 6.03}, "charge": "0", "metals_about_the_vacant_site_in_the_perfect_film": "InZn3", "atoms_within_4_Å_of_the_defect_or_described_below,_by_their_numbers_in_this_cell,_xyz_in_Å": "the vacant site: 0.00 0.00 0.00; Zn 63: 0.99 1.01 0.27; Zn 67: -1.43 1.01 -0.49; O 139: 1.63 -0.91 -0.40; In 9: -0.05 -0.91 -1.75; Zn 52: 1.19 -1.55 1.49; O 73: -2.37 0.77 1.23; O 125: -2.53 -0.34 -1.44; O 142: 1.54 1.52 2.14; O 105: 0.00 -0.91 2.91; Zn 58: -1.88 -0.84 2.29; O 78: 0.70 0.76 -2.98; O 91: 2.30 2.18 -0.61; O 95: 0.18 -3.14 1.10; O 147: -1.16 -2.82 -1.51; Zn 39: 1.29 2.50 -2.26; Zn 50: -1.70 -3.20 0.31; O 120: -0.90 3.43 1.17; O 144: -2.37 2.31 -1.91; Zn 30: -1.34 3.55 -0.82; Zn 53: 3.41 -1.86 -0.05; O 115: -3.06 -2.07 1.20; Zn 32: -2.15 2.37 2.39", "about_this_form": ["This form is a minimum in r²SCAN, but not in HSE06. Relaxing it in HSE06 in our DFT code led to another structure, with a move of 0.6 Å. All values here, HSE06's included, are at r²SCAN's structure.", "In r²SCAN this form's highest filled level lies 0.3 to 0.7 eV under the conduction edge. "], "O": "atom 139", "is": "the most changed O within 4 Å", "neighbours_(and_how_many_O_each_metal_has)": "Zn at 2.05 Å (4 O), Zn at 2.05 Å (4 O), Zn at 2.13 Å (3 O), In at 2.16 Å (5 O)", "from_the_defect_Å": 1.91, "in_the_perfect_film": "Zn at 2.00 Å (4 O), Zn at 2.02 Å (4 O), Zn at 2.13 Å (4 O), In at 2.16 Å (5 O)", "moved_from_there_Å": 1.43, "initial-state_shift_in_r²SCAN_eV": 0.2, "of_which_the_change_from_the_perfect_film_eV": 0.27, "absorption_in_the_perfect_film": {"cross-section_in_Mb_at_every_0.5_eV_from_528_eV": {"r²SCAN, whole hole": "0.00 0.00 0.00 0.00 0.00 0.02 0.06 0.14 0.28 0.50 0.76 0.92 0.94 0.81 0.85 1.06 1.03 0.89 0.83 0.85 0.84 0.78 0.66 0.50 0.40 0.36 0.34 0.36 0.36 0.33 0.30 0.31 0.31 0.30 0.32 0.32 0.34 0.37 0.38 0.39 0.40", "r²SCAN, half a hole": "0.00 0.00 0.00 0.01 0.03 0.06 0.12 0.20 0.35 0.54 0.72 0.86 0.80 0.78 1.00 1.14 1.09 1.04 1.04 1.09 1.13 1.09 0.90 0.67 0.55 0.50 0.50 0.49 0.43 0.38 0.37 0.36 0.36 0.36 0.36 0.36 0.39 0.42 0.43 0.44 0.43", "LAK, whole hole": "0.00 0.00 0.00 0.00 0.01 0.02 0.06 0.15 0.28 0.50 0.76 0.91 0.93 0.81 0.85 1.04 0.99 0.84 0.79 0.82 0.82 0.76 0.65 0.49 0.39 0.35 0.33 0.34 0.35 0.32 0.29 0.30 0.30 0.29 0.31 0.32 0.34 0.37 0.37 0.38 0.39"}, "peaks_in_eV_(and_Mb)": {"r²SCAN, whole hole": "533.8 (0.95), 535.7 (1.09)", "r²SCAN, half a hole": "533.6 (0.86), 535.5 (1.14), 538.1 (1.13)", "LAK, whole hole": "533.8 (0.94), 535.6 (1.05), 537.7 (0.83)"}, "edge_eV": {"r²SCAN, whole hole": 531.92, "r²SCAN, half a hole": 531.7, "LAK, whole hole": 531.91}, "mean_energy_eV": {"r²SCAN, whole hole": 538.28, "r²SCAN, half a hole": 538.45, "LAK, whole hole": 538.26}}, "absorption_with_the_defect": {"cross-section_in_Mb_at_every_0.5_eV_from_528_eV": {"r²SCAN, whole hole": "0.00 0.00 0.00 0.00 0.02 0.08 0.23 0.41 0.53 0.64 0.75 0.86 0.89 0.93 1.03 0.99 0.81 0.65 0.60 0.62 0.59 0.51 0.48 0.46 0.41 0.36 0.34 0.35 0.35 0.33 0.34 0.35 0.36 0.39 0.42 0.42 0.46 0.45 0.42 0.38 0.35", "r²SCAN, half a hole": "0.00 0.00 0.00 0.02 0.08 0.19 0.36 0.48 0.56 0.66 0.80 0.87 0.93 1.11 1.28 1.20 0.92 0.78 0.80 0.81 0.73 0.67 0.63 0.59 0.51 0.45 0.44 0.44 0.41 0.40 0.39 0.39 0.43 0.46 0.47 0.51 0.51 0.48 0.44 0.40 0.37", "LAK, whole hole": "0.00 0.00 0.00 0.00 0.02 0.10 0.26 0.43 0.55 0.67 0.76 0.86 0.87 0.91 0.98 0.92 0.76 0.60 0.56 0.59 0.56 0.49 0.47 0.45 0.40 0.35 0.33 0.34 0.34 0.33 0.34 0.35 0.35 0.39 0.41 0.42 0.46 0.46 0.41 0.36 0.33"}, "peaks_in_eV_(and_Mb)": {"r²SCAN, whole hole": "535.1 (1.04), 546.2 (0.46)", "r²SCAN, half a hole": "535.1 (1.29), 537.3 (0.82), 545.7 (0.52)", "LAK, whole hole": "535.0 (0.98), 546.2 (0.46)"}, "edge_eV": {"r²SCAN, whole hole": 531.05, "r²SCAN, half a hole": 530.68, "LAK, whole hole": 530.97}, "mean_energy_eV": {"r²SCAN, whole hole": 538.23, "r²SCAN, half a hole": 538.16, "LAK, whole hole": 538.19}}, "change_from_the_perfect_film_eV": {"edge": {"r²SCAN, whole hole": -0.87, "r²SCAN, half a hole": -1.02, "LAK, whole hole": -0.94}, "mean energy": {"r²SCAN, whole hole": -0.05, "r²SCAN, half a hole": -0.29, "LAK, whole hole": -0.07}}, "run_times": ["r²SCAN ground state, with core levels and field gradients, in VASP, 2 runs (152 to 153 atoms): 365 to 464 s each on 16 vCPUs (AMD EPYC).", "r²SCAN single point with a core hole, and its absorption at that density, in VASP, 2 runs (152 to 153 atoms): 925 to 1,574 s each on 16 vCPUs (AMD EPYC).", "r²SCAN single point with half a core hole, and its absorption at that density, in VASP, 2 runs (152 to 153 atoms): 944 to 3,327 s each on 16 vCPUs (AMD EPYC, Intel Xeon).", "LAK single point with a core hole, and its absorption at that density, in VASP, 2 runs (152 to 153 atoms): 1,686 to 1,693 s each on 16 vCPUs (AMD EPYC).", "LAK ground state, with core levels and field gradients, in VASP, 2 runs (152 to 153 atoms): 387 to 725 s each on 16 vCPUs (AMD EPYC, Intel Xeon)."]}